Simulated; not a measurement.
{"material": "P4₂/mnm TaO₂(100) on P6₃/mmc Ti₂AlN(0001)", "family": "joints between two conductors", "design": {"substrate": "Ti2AlN", "film": "TaO2", "fit": 1}, "method": "One abrupt interface between two stoichiometric slabs in vacuum, at 0 K, with the film strained to the substrate. Indices are on the axes of each space group's standard setting. Each crystal was relaxed beforehand in r²SCAN+rVV10 in VASP. The learned potential PET-MAD ranked its faces and endings, and with D3 chose the arrangement, and but for magnetic metals and some other magnets set the film's thinning and inner displacements and each slab's far face, which DFT holds as they are. r²SCAN+rVV10 in our DFT code (PAW, 480 eV, dipole correction) relaxed up to 6 Å on each side of the interface, and the same atoms of each slab alone, for up to three pairs of endings. The values are those of the pair with the highest work of separation less the cost of its two cuts, which is the potential's less what the bare slabs gain in DFT.", "check_against_measurements": {"summary": "The works were compared with published values for 30 pairs. The 6 pairs of solid elements, whose values rest on estimated surface energies, were 0.27 J/m² off (root mean square), but the 24 of a metal on a carbide, nitride or boride, mostly measured as liquid drops and then raised by 28% (the median by which the solid metals' calculated surface energies exceed their liquids' measured surface tensions), were 1.3 J/m² too high on average, and their differences hardly beat predicting none (1.15 against 1.26 J/m²). The work functions of 41 faces, nearly all of elements, were 0.31 eV off, and 0.11 eV too low on average. Works between other compounds, and the distance, are unchecked. About a fifth of the library was added after this comparison: most of its magnets, ordered alloys and semimetals, every crystal of over 24 atoms, and those with Pr, Nd or a noble gas.", "properties": {"work of separation": {"bar": "missed, with an error in a change of 1.18 J/m², against a bar of 0.45 and 1.44 for predicting no change", "least_change_taken_as_resolved": "1.45 J/m²"}, "contact potential": {"bar": "missed, with an error in a change of 0.41 eV, against a bar of 0.30 and 0.82 for predicting no change", "least_change_taken_as_resolved": "0.45 eV"}}}, "warnings": ["Nothing tests how far the two crystals would react in time, or whether this interface could be grown. Other faces, endings or oxygen contents can give very different values."], "substrate": {"formula": "Ti2AlN", "space_group": "P6_3/mmc", "lattice_lengths_A": [2.975, 2.975, 13.605], "face": "(0001)", "cells_in_the_ending": 1, "outer_planes_before_relaxing": "Ti, N at 1.2 Å, Ti at 2.3 Å", "on_the_relaxed_bare_face": "each element's outermost atom lies at a depth of 0.0 Å for Ti, 1.1 Å for N and 4.5 Å for Al", "bare_work_function_eV": 4.88}, "film": {"formula": "TaO2", "space_group": "P4_2/mnm", "lattice_lengths_A": [4.948, 4.948, 2.853], "face": "(100)", "cells_in_the_ending": 1, "outer_planes_before_relaxing": "O, Ta at 1.1 Å, O at 2.1 Å, O at 2.5 Å", "on_the_relaxed_bare_face": "each element's outermost atom lies at a depth of 0.0 Å for O and 1.2 Å for Ta", "note": "The lattice lengths are the unstrained crystal's, and the bare levels the strained film's.", "bare_work_function_eV": 3.96}, "fit": "1 cell of TaO₂(100) on 2 of Ti₂AlN(0001), with [001] along [11-20], in 15.3 Å² and 31 atoms; the film is strained by +4.3% and +4.1% in the plane and −6.6% along its normal", "values": {"work_of_separation_J_per_m2": 3.93, "shortest_distance_across_A": 2.13, "contact_potential_eV": -0.92}, "standard_errors": {}, "definitions": {"work_of_separation_J_per_m2": "The energy to part the interface into two relaxed slabs, with the film still strained.", "shortest_distance_across_A": "The shortest distance between an atom of the substrate and one of the film.", "contact_potential_eV": "The film's work function less the substrate's, on the bare faces that join."}, "search": ["the learned potential PET-MAD, with D3's dispersion, relaxed 32 placings of 2 pairs of endings, and has a work of separation of 4.23 J/m² for this one", "Ti₂AlN ends, before relaxing and in one cell of its face, in Ti, N at 1.2 Å, Ti at 2.3 Å", "TaO₂ ends, before relaxing and in one cell of its face, in O, Ta at 1.1 Å, O at 2.1 Å, O at 2.5 Å"], "other_endings": [], "bonding": "shortest distance across 2.13 Å (O–Ti, the film's atom first); contacts within 1.17 times their covalent radii and 0.7 Å of both atoms' shortest: O–Ti 19.6 per nm² at 2.13–2.16 Å, Ta–Ti 13.0 per nm² at 2.82 Å", "structure": {"cell_A": [[2.975, 0.0, 0.0], [0.0, 5.153, 0.0], [0.0, 0.0, 38.4]], "symbols": "Al Ti N Ti Al Ti N Ti Al Ti N Ti Al Ti N Ti O Ta O O Ta O O Ta O O Ta O O Ta O", "substrate_atoms": 16, "positions_from_the_learned_potential_A": [[0.0, 1.71, 7.23], [1.49, 0.86, 9.45], [2.97, 0.0, 10.63], [2.97, 1.72, 11.79], [1.49, 0.86, 13.99], [0.0, 1.69, 16.2], [2.98, 0.03, 17.4], [1.49, 0.88, 18.64], [1.49, 4.29, 7.23], [2.97, 3.43, 9.45], [1.49, 2.58, 10.63], [1.49, 4.29, 11.79], [2.98, 3.44, 13.99], [1.49, 4.31, 16.21], [1.49, 2.55, 17.31], [2.97, 3.45, 18.44], [2.97, 3.51, 31.17], [1.49, 3.19, 29.96], [2.97, 2.02, 29.15], [1.49, 4.73, 28.83], [0.0, 0.57, 27.7], [1.49, 1.64, 26.71], [2.98, 4.16, 26.48], [1.49, 3.18, 25.4], [0.0, 2.17, 24.38], [1.49, 4.8, 24.18], [2.97, 0.59, 23.1], [1.49, 1.53, 22.11], [2.97, 4.15, 21.88], [1.48, 3.18, 20.77], [0.0, 1.87, 19.82]], "relaxed_positions_A": [[0.0, 1.71, 7.23], [1.49, 0.86, 9.45], [2.97, 0.0, 10.63], [2.97, 1.72, 11.79], [1.49, 0.86, 13.99], [-0.0, 1.71, 16.21], [2.97, 0.05, 17.43], [1.49, 0.92, 18.61], [1.49, 4.29, 7.23], [2.97, 3.43, 9.45], [1.49, 2.58, 10.63], [1.49, 4.29, 11.79], [2.98, 3.44, 13.99], [1.49, 4.32, 16.24], [1.49, 2.57, 17.34], [2.97, 3.45, 18.5], [2.97, 3.44, 31.3], [1.49, 3.13, 30.09], [2.97, 1.95, 29.28], [1.49, 4.66, 28.96], [0.0, 0.51, 27.83], [1.49, 1.58, 26.83], [2.97, 4.09, 26.61], [1.49, 3.11, 25.53], [0.0, 2.12, 24.48], [1.49, 4.73, 24.31], [2.98, 0.52, 23.2], [1.49, 1.48, 22.16], [2.97, 4.1, 22.0], [1.49, 3.13, 20.87], [-0.0, 1.83, 19.88]], "largest_force_eV_per_A": 0.037}, "run_times": ["structure search with the learned potential PET-MAD and D3 (31 atoms): 102 s on 16 vCPUs (AMD EPYC).", "r²SCAN+rVV10 relaxation of a slab in our DFT code, 3 runs (15 to 31 atoms): 22 to 70 s each on 16 vCPUs (AMD EPYC).", "r²SCAN+rVV10 single point of a slab in our DFT code, 3 runs (15 to 31 atoms): 10 to 31 s each on 16 vCPUs (AMD EPYC, Intel Xeon)."]}